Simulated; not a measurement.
{"material": "amorphous SiO₂/largely crystalline HfO₂ with an oxide layer of 75% In and 25% Ho", "family": "dipole layers between amorphous silica and largely crystalline hafnia", "design": {"dopant": "Ho", "codopant": "In", "share": 75}, "added_cations_1e14_per_cm2": {"Ho": 1.81, "In": 5.44}, "method": "Learned potentials made this structure. NEP89 quenched the two films, and PET-MAD relaxed them, and then, with every mass set to 25 u, melted the middle of the stack at 5000 K, held it at 3200 K for 4.5 ps, cooled it to 1400 K in 9 ps and then to 100 K, and relaxed it. r²SCAN in our DFT code at 500 eV (PAW, Γ point, dipole correction) then relaxed it for up to 12 steps, towards 0.12 eV/Å. Atoms tagged 0 stayed where the potentials put them, and those tagged 2 moved as one body. The undoped stacks' and crystalline oxides' values were calculated beforehand in our DFT code, with the same PAW files. A threshold shift is the vacuum step of a blank, which is the same stack with a layer of HfO₂, less this stack's. The learned potential is poor for open 4f shells, so it melted Y in place of Ho, and only the DFT relaxation tells the two apart. There Ho is trivalent, with its 4f electrons held in the core, so their levels are left out of the gap.", "check_against_measurements": "This method missed its check: for six elements, differences between mean shifts were 0.32 V off, where 0.25 was allowed and predicting no change gives 0.44. That supports a large change's direction, and not its size. The other quantities are unchecked. No measured shift was compared for Ho. No measured shift was compared for In.", "limits": "There is no silicon channel, gate metal or fixed charge, and the layer was put at the interface by hand. The potentials have no explicit long-range electrostatics. PET-MAD's energies favour large dipoles more than r²SCAN's do, so it probably exaggerates differences between layers. The slab's free faces can set its gap. The melt's height is fixed by an assumed volume for each oxide, which the added thickness mostly repeats.", "note": "This is one small glass. Its step scatters from glass to glass by 0.6 to 1.2 V, depending on the layer, so only the mean of many is a prediction. A state's shares are as our DFT code divides it among the atoms, and another division would give other shares.", "caution": "Some of these results are doubtful; see the notes after them.", "zero_of_the_shifts": "The blank only adds HfO₂ to HfO₂, which should shift nothing, yet its vacuum step lies 0.26 ± 0.05 V from that of the stack with no layer, for an unknown cause. So the zero of these shifts is unsure by about that much, and those from the blank were mostly more negative than the measured ones. This layer's mean shift is negative from the blank and positive from the stack with no layer, so the calculation doesn't show which way it moves a threshold.", "threshold_shift_of_all_cells_V": {"mean": -0.193, "standard_error": 0.067, "cells": 126, "mean_from_the_stack_with_no_layer": 0.059}, "r2SCAN": {"vacuum_step_hafnia_less_silica_eV": -2.08, "slab_gap_eV": 2.972, "highest_filled_state_shares": {"Si": 0.04, "O": 0.94, "Hf": 0.0, "Ho": 0.0, "In": 0.02}, "lowest_empty_state_shares": {"Si": 0.04, "O": 0.51, "Hf": 0.03, "Ho": 0.01, "In": 0.42}, "threshold_shift_V": 0.54, "largest_force_left_eV_per_angstrom": 0.099, "dopants": {"Ho": {"effective_coordination_number": 5.11, "oxygen_bond_angstrom": 2.249, "share_of_its_oxygens_on_Si": 0.3, "share_of_its_oxygens_on_Hf": 0.7}, "In": {"effective_coordination_number": 4.47, "oxygen_bond_angstrom": 2.112, "share_of_its_oxygens_on_Si": 0.58, "share_of_its_oxygens_on_Hf": 0.58}}, "Si_O_Si_bridges": 38, "oxygens_on_one_Si": 20, "O_O_bonds": 0}, "structure_from_the_learned_potentials": {"cell_angstrom": [10.5, 10.5, 29.0], "elements": "Si O Si O O O O Si Si Si O Si Si O O O O O Si O O O Si Si O O Si O O Si Si O Si O O O O O Si O O Si O O O O O Si Si O O O O Si Si O O O O O O Si Si O O O O Si O Si O O O Hf Hf O Hf Hf O Hf Hf O O O O O O O O O Hf Hf Hf O O O O O O O Hf Hf Hf Hf O O O O Hf O O O Hf O O Hf O O O O O Hf O O O O O Hf O O O O Hf O Hf Hf Hf Hf O O O O O Hf Ho O In O In O O O Ho O O In O O In O O In In O", "tags": "11111001000011011001110101010110000100111000010100101100000111001011101122211121121121111122211112121112121211111212221211212212111211111211122111111111111111111111", "positions_angstrom": [[7.366, 7.076, 9.773], [8.781, 6.567, 13.592], [0.484, 3.654, 10.362], [2.383, 1.502, 15.208], [7.227, 0.642, 9.67], [4.228, 0.771, 5.964], [3.615, 0.023, 8.319], [10.199, 6.334, 10.069], [8.544, 1.323, 6.08], [1.654, 8.799, 6.584], [7.317, 7.693, 6.062], [6.32, 3.353, 6.116], [5.444, 8.002, 15.798], [7.446, 3.674, 9.696], [10.498, 6.438, 8.506], [6.77, 6.225, 11.102], [8.92, 7.256, 10.29], [3.289, 8.769, 6.415], [4.272, 9.977, 6.934], [6.686, 8.492, 9.893], [0.364, 0.301, 12.372], [0.098, 5.907, 15.61], [1.027, 1.058, 5.796], [6.006, 3.413, 9.018], [3.034, 5.487, 7.981], [5.272, 2.398, 10.082], [7.544, 6.204, 6.704], [2.511, 5.879, 13.202], [8.376, 9.32, 7.944], [3.738, 1.569, 14.234], [6.145, 1.17, 10.731], [3.107, 3.1, 7.09], [0.102, 6.146, 6.926], [7.594, 2.522, 5.532], [7.888, 10.376, 5.664], [5.16, 0.088, 11.327], [9.104, 5.886, 6.397], [1.35, 9.315, 8.126], [2.077, 5.583, 11.668], [9.729, 10.41, 9.902], [0.988, 6.647, 11.034], [2.081, 4.222, 7.626], [1.308, 1.248, 7.401], [0.946, 4.78, 6.618], [2.177, 1.953, 5.017], [6.917, 1.834, 12.069], [8.712, 1.345, 7.725], [3.499, 9.121, 13.702], [7.343, 9.203, 6.664], [6.665, 4.953, 6.124], [5.307, 1.332, 14.863], [1.139, 9.95, 5.537], [3.373, 0.219, 13.365], [3.968, 5.862, 9.247], [8.544, 0.18, 8.848], [5.803, 9.532, 7.056], [6.145, 2.661, 7.595], [0.892, 7.412, 6.276], [7.179, 6.339, 8.283], [1.959, 9.491, 18.374], [1.342, 3.678, 8.985], [0.274, 0.726, 10.84], [2.012, 0.276, 8.512], [4.918, 3.121, 5.279], [3.403, 5.522, 10.751], [10.025, 1.533, 5.435], [1.718, 0.643, 10.048], [9.208, 6.68, 15.158], [5.169, 4.783, 9.052], [3.613, 2.255, 5.79], [4.218, 7.428, 9.199], [3.993, 8.219, 12.488], [2.047, 9.481, 22.134], [9.053, 7.81, 23.264], [0.314, 5.373, 21.656], [6.956, 8.764, 19.517], [9.066, 2.497, 21.054], [8.583, 9.696, 16.239], [9.063, 4.383, 22.161], [6.923, 6.965, 13.076], [5.48, 7.285, 19.34], [7.304, 6.564, 23.392], [3.348, 5.595, 15.686], [7.329, 0.976, 20.917], [5.551, 1.417, 22.838], [6.88, 8.903, 13.068], [7.392, 6.198, 19.706], [3.804, 2.974, 13.498], [5.606, 5.354, 18.289], [3.766, 0.941, 20.839], [3.794, 0.082, 22.671], [7.295, 0.081, 22.683], [5.551, 7.818, 23.258], [4.108, 0.576, 17.175], [3.826, 3.459, 20.598], [8.691, 0.509, 14.699], [9.153, 4.174, 18.318], [3.806, 9.004, 23.974], [9.656, 8.265, 15.373], [9.054, 1.413, 22.854], [0.276, 0.016, 18.873], [3.674, 5.305, 17.656], [3.581, 0.074, 18.946], [3.814, 5.376, 21.654], [0.23, 8.69, 19.907], [2.053, 1.417, 22.836], [9.227, 6.717, 17.892], [2.042, 6.911, 21.457], [7.56, 5.222, 17.713], [1.961, 1.495, 18.954], [2.092, 4.259, 18.315], [4.947, 7.543, 17.283], [2.058, 2.482, 21.024], [5.564, 4.39, 22.151], [8.969, 9.494, 18.318], [0.293, 0.079, 22.681], [5.544, 6.91, 21.452], [3.803, 6.562, 23.395], [4.154, 3.366, 16.938], [0.299, 8.999, 23.983], [5.646, 1.442, 19.046], [7.362, 0.218, 19.062], [7.293, 9.002, 23.983], [3.66, 6.166, 19.668], [2.063, 4.387, 22.153], [0.304, 6.559, 23.401], [7.298, 3.468, 20.596], [7.319, 5.374, 21.654], [0.31, 3.422, 20.652], [3.979, 8.702, 19.654], [9.06, 1.481, 19.094], [5.553, 9.482, 22.122], [5.574, 1.947, 16.898], [1.938, 6.748, 17.596], [0.347, 5.204, 17.744], [8.959, 7.705, 19.525], [5.553, 2.492, 21.05], [2.05, 7.813, 23.263], [7.326, 0.734, 17.097], [0.428, 6.06, 19.716], [0.331, 0.858, 20.829], [9.056, 6.906, 21.456], [9.047, 9.477, 22.137], [2.009, 7.651, 19.441], [0.698, 0.127, 14.435], [10.277, 2.268, 10.704], [6.911, 4.012, 11.583], [6.849, 8.79, 16.003], [2.19, 2.486, 17.054], [0.403, 3.411, 16.564], [7.057, 3.399, 16.857], [5.626, 6.813, 14.684], [9.064, 2.394, 16.995], [9.809, 4.778, 10.351], [6.203, 4.88, 13.221], [1.842, 6.834, 15.056], [1.437, 4.089, 11.604], [4.354, 8.977, 15.083], [6.875, 0.362, 13.577], [10.397, 0.44, 16.764], [1.954, 8.737, 14.258], [4.812, 8.719, 10.638], [4.299, 4.902, 13.988], [7.964, 5.967, 15.912]]}, "structure_after_r2SCAN": {"cell_angstrom": [10.5, 10.5, 29.0], "elements": "Si O Si O O O O Si Si Si O Si Si O O O O O Si O O O Si Si O O Si O O Si Si O Si O O O O O Si O O Si O O O O O Si Si O O O O Si Si O O O O O O Si Si O O O O Si O Si O O O Hf Hf O Hf Hf O Hf Hf O O O O O O O O O Hf Hf Hf O O O O O O O Hf Hf Hf Hf O O O O Hf O O O Hf O O Hf O O O O O Hf O O O O O Hf O O O O Hf O Hf Hf Hf Hf O O O O O Hf Ho O In O In O O O Ho O O In O O In O O In In O", "tags": "11111001000011011001110101010110000100111000010100101100000111001011101122211121121121111122211112121112121211111212221211212212111211111211122111111111111111111111", "positions_angstrom": [[7.381, 7.076, 9.757], [8.774, 6.003, 13.264], [0.458, 3.639, 10.341], [2.325, 1.207, 14.954], [7.206, 0.599, 9.628], [4.228, 0.771, 5.964], [3.615, 0.023, 8.319], [10.183, 6.333, 10.063], [8.544, 1.323, 6.08], [1.654, 8.799, 6.584], [7.317, 7.693, 6.062], [6.32, 3.353, 6.116], [5.303, 7.594, 15.667], [7.5, 3.582, 9.595], [10.498, 6.438, 8.506], [6.804, 6.144, 11.021], [8.927, 7.275, 10.279], [3.289, 8.769, 6.415], [4.272, 9.977, 6.934], [6.714, 8.496, 9.907], [0.336, 0.23, 12.316], [0.088, 5.37, 15.331], [1.027, 1.058, 5.796], [6.006, 3.369, 9.04], [3.034, 5.487, 7.981], [5.296, 2.329, 10.103], [7.544, 6.204, 6.704], [2.547, 5.787, 13.122], [8.376, 9.32, 7.944], [3.665, 1.263, 13.966], [6.266, 1.206, 10.761], [3.107, 3.1, 7.09], [0.102, 6.146, 6.926], [7.594, 2.522, 5.532], [7.888, 10.376, 5.664], [5.453, 0.037, 11.532], [9.104, 5.886, 6.397], [1.35, 9.315, 8.126], [2.082, 5.555, 11.601], [9.73, 10.402, 9.886], [0.984, 6.623, 11.006], [2.081, 4.222, 7.626], [1.308, 1.248, 7.401], [0.946, 4.78, 6.618], [2.177, 1.953, 5.017], [7.174, 1.815, 12.015], [8.712, 1.345, 7.725], [3.452, 8.822, 13.585], [7.343, 9.203, 6.664], [6.665, 4.953, 6.124], [5.208, 0.993, 14.621], [1.139, 9.95, 5.537], [3.267, -0.11, 13.153], [4.009, 5.84, 9.219], [8.544, 0.18, 8.848], [5.803, 9.532, 7.056], [6.145, 2.661, 7.595], [0.892, 7.412, 6.276], [7.179, 6.339, 8.283], [1.877, 8.952, 18.126], [1.297, 3.679, 8.963], [0.265, 0.723, 10.815], [2.012, 0.276, 8.512], [4.918, 3.121, 5.279], [3.399, 5.477, 10.691], [10.025, 1.533, 5.435], [1.716, 0.672, 10.039], [9.198, 6.092, 14.842], [5.184, 4.739, 9.033], [3.613, 2.255, 5.79], [4.285, 7.402, 9.178], [3.998, 8.002, 12.333], [1.95, 8.917, 21.848], [8.956, 7.246, 22.978], [0.217, 4.809, 21.37], [6.882, 8.202, 19.264], [8.97, 1.929, 20.766], [8.492, 9.152, 15.937], [8.965, 3.819, 21.875], [6.877, 6.637, 13.018], [5.386, 6.786, 19.075], [7.207, 6.0, 23.106], [3.233, 5.026, 15.47], [7.246, 0.408, 20.631], [5.454, 0.853, 22.552], [6.971, 8.569, 13.182], [7.319, 5.62, 19.427], [3.747, 2.661, 13.233], [5.56, 4.984, 17.898], [3.666, 0.403, 20.572], [3.697, -0.482, 22.385], [7.198, -0.483, 22.396], [5.453, 7.254, 22.971], [3.918, 0.151, 16.914], [3.736, 2.907, 20.31], [8.64, 0.144, 14.565], [9.052, 3.613, 18.02], [3.708, 8.44, 23.688], [9.536, 7.693, 15.096], [8.957, 0.849, 22.568], [0.178, -0.538, 18.601], [3.597, 4.792, 17.401], [3.492, -0.456, 18.685], [3.717, 4.812, 21.368], [0.13, 8.143, 19.636], [1.956, 0.853, 22.55], [9.124, 6.153, 17.57], [1.945, 6.347, 21.171], [7.489, 4.689, 17.377], [1.861, 0.955, 18.725], [1.982, 3.761, 18.084], [4.625, 7.138, 17.079], [1.96, 1.93, 20.749], [5.467, 3.826, 21.865], [8.887, 8.924, 18.019], [0.196, -0.485, 22.395], [5.447, 6.346, 21.166], [3.706, 5.998, 23.109], [4.124, 2.876, 16.832], [0.202, 8.435, 23.696], [5.543, 0.839, 18.794], [7.282, -0.354, 18.774], [7.196, 8.438, 23.696], [3.578, 5.628, 19.395], [1.966, 3.823, 21.866], [0.207, 5.995, 23.115], [7.195, 2.899, 20.311], [7.222, 4.81, 21.368], [0.21, 2.868, 20.374], [3.878, 8.181, 19.45], [8.963, 0.924, 18.799], [5.455, 8.918, 21.836], [5.486, 1.428, 16.651], [1.807, 6.256, 17.316], [0.237, 4.63, 17.449], [8.885, 7.114, 19.226], [5.456, 1.92, 20.772], [1.952, 7.249, 22.976], [7.206, 0.188, 16.831], [0.293, 5.534, 19.429], [0.21, 0.306, 20.553], [8.959, 6.342, 21.17], [8.95, 8.913, 21.85], [1.915, 7.127, 19.181], [0.696, -0.185, 14.306], [10.239, 2.265, 10.712], [7.44, 3.964, 11.534], [6.774, 8.166, 16.032], [2.143, 1.992, 16.867], [0.309, 2.834, 16.326], [6.976, 2.858, 16.594], [5.447, 6.427, 14.532], [8.963, 1.822, 16.704], [9.758, 4.767, 10.382], [6.206, 4.593, 13.007], [1.825, 6.5, 15.036], [1.419, 4.07, 11.563], [4.378, 8.706, 14.914], [6.865, 0.107, 13.324], [10.341, -0.108, 16.524], [1.934, 8.423, 14.183], [4.85, 8.724, 10.611], [4.268, 4.583, 13.711], [7.919, 5.38, 15.54]]}, "notes_on_the_results": {"known_limit": "Where our DFT code holds a lanthanide's 4f shell in the core, it uses pslibrary's PAW files with an added f projector. That projector was set by agreement with VASP, so a repeat in VASP isn't wholly independent. "}, "run_times": ["melt and quench of 2 cells with the learned potential PET-MAD, 64 runs (164 atoms): 1,989 to 6,169 s each on 4 vCPUs (AMD EPYC, Intel Xeon).", "r²SCAN relaxation in our DFT code, 128 runs (164 atoms): 141 to 1,187 s each on 16 vCPUs (AMD EPYC, Intel Xeon).", "HSE06 single point in our DFT code, 4 runs (164 atoms): 423 to 1,317 s each on 16 vCPUs (AMD EPYC, Intel Xeon)."]}